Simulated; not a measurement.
{"formula": "Ag3PtBr6F2", "space_group": "C2/m", "property": "relaxed structure and formation energy", "method": {"name": "r²SCAN+rVV10", "program": "dft"}, "notes": ["A learned potential took the relaxation's first steps, and DFT finished it. No distortion of lower symmetry was looked for, except any that an order of spins or orbitals brings, so the crystal may be unstable against one.", "The values with spin–orbit coupling rest on a further run, with no atom moved and the spins started along c. All the others leave it out.", "The hull is built from a list of measured and predicted phases of these elements, in the same method. Most of those were relaxed by a learned potential and then loosely by DFT, which in a few left the potential's cell as it was.", "In our tests the cohesive energies of 22 transition metals missed by 0.4 eV per atom on average, and a compound carries its elements' errors in proportion.", "The states at the Fermi level are averaged over about 0.1 eV.", "A label such as Ag1 counts that element's sites, in the structure's order.", "The formation energy is relative to fcc Ag, fcc Pt, solid Br₂ and F₂ molecules.", "Our list of phases has no other structure of this formula, so none was compared.", "Without a U, r²SCAN+rVV10 can turn an insulating oxide or halide with moments into a metal.", "r²SCAN+rVV10 can give a metal moments that are too large, or that the real one lacks, and can choose the wrong order."], "caution": "Some of these results are doubtful; see the notes after them.", "values": {"formation_energy_eV_per_atom": -0.596, "energy_above_hull_meV_per_atom": 53, "cohesive_energy_eV_per_atom": 2.79, "band_gap_eV": 0.0, "states_at_fermi_level_per_eV_per_atom": 0.39, "unenhanced_sommerfeld_coefficient_mJ_per_K2_per_mol_of_atoms": 0.92, "density_g_per_cm3": 6.19, "volume_Å3_per_atom": 23.17, "magnetic_order": "antiferromagnetic", "kind_of_order_is_decided_in_this_method": false, "net_moment_μB_per_formula_unit": 0.0, "formation_energy_with_spin_orbit_eV_per_atom": -0.594, "band_gap_with_spin_orbit_eV": 0.0, "states_at_fermi_level_with_spin_orbit_per_eV_per_atom": 0.4, "dimensions_of_bonding": 3, "is_polar": false, "nearest_neighbours_Å": {"Ag–F": 2.09, "Pt–Br": 2.47}, "neighbours": {"Ag1": "2 F at 2.09 Å (180° apart) and 4 Br at 3.07 Å [AgF₂Br₄ octahedron, angles 72 to 108°]", "Ag2": "2 F at 2.40 Å (180° apart) and 4 Br (2 at 2.68 and 2 at 2.84 Å) [AgF₂Br₄ octahedron, angles 80 to 100°]", "Pt": "6 Br (2 at 2.47 and 4 at 2.49 Å) [PtBr₆ octahedron]", "Br1": "1 Pt at 2.47 Å and 2 Ag at 2.68 Å", "Br2": "1 Pt at 2.49 Å and 2 Ag at 2.84 and 3.07 Å", "F": "3 Ag (1 at 2.09 and 2 at 2.40 Å)"}, "shortest_distances_of_other_pairs_Å": {"Ag–Ag": 3.57, "Ag–Pt": 3.84}, "lowest_mixture_of_other_formulas": [{"formula": "Ag2PtBr6", "space_group": "R-3", "share_of_atoms": 0.5, "formation_energy_eV_per_atom": -0.411, "structure_is_from": "our own calculations"}, {"formula": "Ag3PtBr2F6", "space_group": "C2/m", "share_of_atoms": 0.333, "formation_energy_eV_per_atom": -1.177, "structure_is_from": "Alexandria"}, {"formula": "Ag3Br4", "space_group": "C2/m", "share_of_atoms": 0.13, "formation_energy_eV_per_atom": -0.397, "structure_is_by_analogy": true}, {"formula": "Br2", "share_of_atoms": 0.037}], "energy_above_that_mixture_meV_per_atom": 53}, "structure": {"cell": {"a": 13.618, "b": 7.139, "c": 6.119, "beta": 110.81}, "sites": [["Ag", "2a", 0, 0, 0], ["Ag", "4f", 0.25, 0.25, 0.5], ["Pt", "2d", 0, 0.5, 0.5], ["Br", "4i", 0.3924, 0, 0.7501], ["Br", "8j", 0.1121, 0.2523, 0.7549], ["F", "4i", 0.1477, 0, 0.2659]], "relaxed_in": "r²SCAN+rVV10", "before_relaxation": {"source": "a calculated one from the Alexandria database", "space_group": "C2/m", "cell": {"a": 13.747, "b": 7.478, "c": 6.293, "beta": 110.19}, "sites": [["Ag", "2a", 0, 0, 0], ["Ag", "4f", 0.25, 0.25, 0.5], ["Pt", "2d", 0, 0.5, 0.5], ["Br", "4i", 0.3898, 0, 0.7419], ["Br", "8j", 0.111, 0.2605, 0.7467], ["F", "4i", 0.1455, 0, 0.2643]]}}, "notes_on_the_results": {"notes": ["Through its 4 Br and 2 F, Ag1 shares corners with 8 Ag (Ag–F/Br–Ag 131 to 144°) and 4 Pt. Through its 4 Br and 2 F, Ag2 shares edges with 2 Ag and 2 Pt, and corners with 4 Ag (Ag–F/Br–Ag 131 to 144°). Through its 6 Br, Pt shares edges with 4 Ag, and corners with 4 Ag.", "The magnetic order is undecided, since the lowest states are too close to rank with confidence.", "Its Fermi level lies about 0.3 eV below a gap of about 0.4 eV, with 2 holes between them for every 24 atoms."], "on_the_method": {"known_error": "On compounds with a large volume per atom in our tests, it missed measured formation enthalpies by 0.06 eV per atom and volumes by 1.7% on average. Its competing phases and elements may have used any of our builds. Put on one zero, their energies agreed within 0.13 meV per atom in nine of ten, but about one magnetic run in fifty ended in another state."}}, "run_times": {"relaxation_and_ground_state": ["The learned potential PET-MAD, first guess at the structure, which DFT may not use (12 atoms): 10 s on 4 vCPUs (AMD EPYC).", "r²SCAN+rVV10 single point (12 atoms, 32 k-points, spin-polarised): 33 s on 4 vCPUs (Intel Xeon).", "r²SCAN+rVV10 single point, 16 runs: from 8 s (12 atoms, 120 k-points, light settings) to 2.7 min (24 atoms, 160 k-points, spin-polarised) on 16 vCPUs (Intel Xeon), summing to 7.8 min.", "r²SCAN+rVV10 relaxation (12 atoms, 135 k-points, spin-polarised, 6 steps): 43 s on 16 vCPUs (Intel Xeon).", "r²SCAN+rVV10 single point with band energies (24 atoms, 160 k-points, bands at 120 k-points, spin-polarised): 2.1 min on 16 vCPUs (Intel Xeon).", "r²SCAN+rVV10 single point with density of states (24 atoms, 36 k-points, 288-point k-mesh for the density of states, spin-polarised): 46 s on 16 vCPUs (Intel Xeon).", "r²SCAN+rVV10+SOC single point with density of states (24 atoms, 36 k-points, 288-point k-mesh for the density of states): 3.3 min on 16 vCPUs (Intel Xeon).", "Together these used 4.0 vCPU-hours."]}}